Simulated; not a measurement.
{"formula": "RuRh2Pt", "space_group": "R-3m", "property": "orbital make-up of the electronic states", "method": {"name": "r²SCAN, with Löwdin's projections of the states", "program": "our DFT code", "known_error": "In our tests on 61 crystals, our DFT code and VASP agreed within 0.05 eV on a centre and 1 point on a share nine times in ten, but another choice of orbitals often changes a share by 10 to 60% of itself, and typically moves a centre by 0.1 eV, or by 0.3 for an early metal's d and 0.7 for a metal's p."}, "notes": ["Our DFT code projects the states on free atoms' orbitals, made orthogonal by Löwdin's method, and our own script averages over energy, so counts and shares are approximate.", "A shell's centre is the mean energy of the middle 80% of its filled states, over all its element's atoms, and its marks are the means around their 10% and 90% points. Its count includes its share of the bonds, so a formally empty shell has one too.", "Energies are from the Fermi level, and states are counted down to −12 eV. A shell may have gaps between its marks, so its centre is a mean and needn't be a level. Weight in a distant band can pull a mark far out, and the centre too.", "Densities of states are of both spins, and are converged to about 5%, except beside narrow peaks and in dips. Those at the Fermi level are averaged over about 0.1 eV, so beside a steep edge they take in its tail.", "The rest of the states lies in shells that aren't named, such as most elements' outer s, or in no orbital, as between the atoms. Most metals' empty p shells aren't projected on, so their neighbours' counts and shares take in part of that weight.", "These states are calculated without spin–orbit coupling, which would split Pt 5d."], "structure": {"cell": {"a": 2.701, "c": 26.716}, "sites": [["Ru", "3a", 0, 0, 0], ["Rh", "6c", 0, 0, 0.2537], ["Pt", "3b", 0, 0, 0.5]], "relaxed_in": "r²SCAN", "starting_structure": "a calculated one from the Alexandria database"}, "values": {"filled_shells": {"Ru 4d": {"electrons_per_atom": 7.1, "centre_eV": -3.3, "lower_mark_eV": -5.7, "upper_mark_eV": -0.7}, "Rh 4d": {"electrons_per_atom": 8.1, "centre_eV": -3.09, "lower_mark_eV": -5.6, "upper_mark_eV": -0.7}, "Pt 5d": {"electrons_per_atom": 8.9, "centre_eV": -3.75, "lower_mark_eV": -6.3, "upper_mark_eV": -1.0}}, "states_at_the_fermi_level_per_eV_per_atom": 0.93, "mean_states_per_eV_per_atom_in_ranges_from_the_fermi_level": {"−1.5 to 0 eV": 1.16, "−0.3 to 0 eV": 1.0, "0 to 0.3 eV": 1.03, "0 to 1.5 eV": 1.06}, "shares_at_the_fermi_level_percent": {"Rh 4d": 49, "Ru 4d": 26, "Pt 5d": 19, "the rest": 7}, "states_at_the_fermi_level_per_eV_per_atom_of_its_element": {"Ru 4d": 0.96, "Rh 4d": 0.91, "Pt 5d": 0.69}}, "ground_state": {"method": "r²SCAN", "program": "our DFT code", "energy_above_hull_meV_per_atom": 16, "magnetic_order": "none"}, "notes_on_the_results": {"notes": ["Within 1.5 eV of the Fermi level the density of states, per eV and atom and averaged over about 0.1 eV, is highest (1.55) at +0.50 eV. Within 1.5 eV of the Fermi level it is lowest (0.31) at the upper end of that range.", "The remaining notes are on the crystal's structure and ground state.", "The crystal lies 16 meV per atom above another structure of this formula, one from our own calculations in space group P4/mmm."]}, "run_times": {"this_property": ["Our DFT code, r²SCAN single point with density of states (4 atoms, 15×15×15 k-mesh, 28×28×28 k-mesh for the density of states): 18 s on 16 vCPUs (AMD EPYC)."]}}